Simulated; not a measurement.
{"material": "amorphous SiO₂/largely crystalline HfO₂ with an oxide layer of 75% Ga and 25% Nb", "family": "dipole layers between amorphous silica and largely crystalline hafnia", "design": {"dopant": "Nb", "codopant": "Ga", "share": 75}, "added_cations_1e14_per_cm2": {"Ga": 5.44, "Nb": 1.81}, "method": "Learned potentials made this structure. NEP89 quenched the two films, and PET-MAD relaxed them, and then, with every mass set to 25 u, melted the middle of the stack at 5000 K, held it at 3200 K for 4.5 ps, cooled it to 1400 K in 9 ps and then to 100 K, and relaxed it. r²SCAN at 500 eV (PAW, Γ point, dipole correction) then relaxed it for up to 12 steps, towards 0.12 eV/Å. Atoms tagged 0 stayed where the potentials put them, and those tagged 2 moved as one body. The undoped stacks' and crystalline oxides' values were calculated beforehand in the DFT code, with the same PAW files. A threshold shift is the vacuum step of a blank, which is the same stack with a layer of HfO₂, less this stack's.", "check_against_measurements": "This method missed its check: for six elements, differences between mean shifts were 0.32 V off, where 0.25 was allowed and predicting no change gives 0.44. That supports a large change's direction, and not its size. The other quantities are unchecked. No measured shift was compared for Ga. No measured shift was compared for Nb.", "limits": "There is no silicon channel, gate metal or fixed charge, and the layer was put at the interface by hand. The potentials have no explicit long-range electrostatics. PET-MAD's energies favour large dipoles more than r²SCAN's do, so it probably exaggerates differences between layers. The slab's free faces can set its gap. The melt's height is fixed by an assumed volume for each oxide, which the added thickness mostly repeats.", "note": "This is one small glass. Its step scatters from glass to glass by 0.6 to 1.2 V, depending on the layer, so only the mean of many is a prediction. A state's shares are as the DFT code divides it among the atoms, and another division would give other shares.", "zero_of_the_shifts": "The blank only adds HfO₂ to HfO₂, which should shift nothing, yet its vacuum step lies 0.26 ± 0.05 V from that of the stack with no layer, for an unknown cause. So the zero of these shifts is unsure by about that much, and those from the blank were mostly more negative than the measured ones.", "threshold_shift_of_all_cells_V": {"mean": 0.107, "standard_error": 0.062, "cells": 126, "mean_from_the_stack_with_no_layer": 0.369}, "r2SCAN": {"vacuum_step_hafnia_less_silica_eV": -2.058, "slab_gap_eV": 2.381, "highest_filled_state_shares": {"O": 0.95, "Si": 0.02, "Hf": 0.0, "Ga": 0.03, "Nb": 0.0}, "lowest_empty_state_shares": {"O": 0.33, "Si": 0.01, "Hf": 0.01, "Ga": 0.03, "Nb": 0.62}, "threshold_shift_V": 1.262, "largest_force_left_eV_per_angstrom": 0.053, "dopants": {"Ga": {"effective_coordination_number": 4.09, "oxygen_bond_angstrom": 1.878, "share_of_its_oxygens_on_Si": 0.37, "share_of_its_oxygens_on_Hf": 0.37}, "Nb": {"effective_coordination_number": 4.49, "oxygen_bond_angstrom": 1.937, "share_of_its_oxygens_on_Si": 0.4, "share_of_its_oxygens_on_Hf": 0.4}}, "Si_O_Si_bridges": 43, "oxygens_on_one_Si": 10, "O_O_bonds": 0}, "structure_from_the_learned_potentials": {"cell_angstrom": [10.5, 10.5, 29.0], "elements": "O Si O O Si O O O Si O O O Si Si O O Si O O Si Si Si O O O O O O O Si Si O O Si O Si Si O Si O O O O O O O Si O O Si O Si O Si O Si O O O Si O O O Si O O Si Si O O O O O O Hf O O Hf O Hf O Hf O O Hf O O O O O O Hf O O Hf Hf O O Hf O Hf O O O O O O Hf Hf Hf O Hf O Hf Hf O Hf O O O O Hf O O O Hf Hf O O Hf O O O Hf O O Hf O O O Hf O O O O O Ga Ga O O Ga O O Ga Ga O O O O Nb O O O Ga O Nb", "tags": "1110100111100111100000000110110111001101000010001111101001101001000010112221222212112121221121211111221121111122211211221122122112221211122212211111111111111111111111", "positions_angstrom": [[10.135, 8.403, 12.639], [8.928, 8.955, 11.738], [6.003, 6.196, 9.207], [5.727, 4.44, 7.404], [2.947, 8.197, 11.013], [9.86, 3.636, 6.004], [4.069, 10.345, 7.743], [8.039, 7.925, 10.792], [10.486, 2.441, 11.779], [6.814, 3.745, 9.68], [3.176, 7.508, 12.436], [3.89, 1.062, 5.401], [5.192, 7.603, 6.189], [8.002, 1.048, 12.5], [1.146, 3.448, 12.38], [3.242, 5.711, 9.176], [1.69, 6.192, 9.351], [2.062, 2.992, 5.753], [9.553, 6.292, 6.162], [6.739, 4.906, 8.562], [4.602, 10.347, 6.198], [10.162, 10.208, 6.63], [0.714, 2.523, 7.941], [4.682, 3.587, 5.316], [3.867, 2.398, 7.659], [9.157, 10.112, 15.2], [2.593, 1.168, 12.851], [0.279, 1.008, 5.833], [8.706, 2.028, 9.024], [8.582, 8.719, 9.427], [3.622, 2.554, 6.04], [0.877, 5.213, 10.348], [7.452, 1.652, 13.904], [6.133, 6.882, 14.769], [6.201, 0.14, 6.365], [4.479, 6.776, 9.032], [0.062, 7.287, 13.733], [0.469, 1.678, 10.43], [4.22, 1.172, 8.685], [3.476, 1.319, 10.095], [7.399, 4.626, 5.428], [4.439, 8.884, 5.491], [8.222, 4.952, 7.875], [5.248, 6.187, 5.394], [5.874, 1.39, 9.024], [1.017, 6.368, 7.87], [5.783, 4.693, 5.812], [9.318, 7.638, 8.498], [0.04, 5.857, 12.924], [0.296, 4.744, 11.775], [2.556, 9.732, 11.104], [3.373, 0.55, 11.55], [9.624, 1.415, 12.7], [8.778, 4.847, 6.329], [7.963, 9.936, 12.581], [7.301, 9.563, 6.868], [8.658, 9.953, 6.089], [9.511, 3.763, 11.443], [1.7, 7.595, 10.145], [10.303, 7.266, 7.254], [7.336, 1.667, 11.208], [10.142, 0.188, 8.184], [4.367, 7.405, 7.559], [7.184, 2.162, 9.66], [7.586, 9.566, 8.471], [0.325, 8.695, 6.6], [10.347, 1.604, 8.952], [0.586, 2.57, 6.325], [4.68, 1.645, 15.23], [6.732, 8.081, 6.466], [9.484, 9.722, 10.394], [4.293, 7.943, 10.124], [8.689, 9.365, 21.669], [5.19, 6.642, 21.868], [1.691, 8.117, 23.254], [6.79, 10.475, 19.932], [3.432, 1.721, 23.678], [10.437, 0.28, 22.148], [5.183, 4.113, 21.672], [10.437, 5.529, 22.155], [9.445, 3.169, 17.826], [5.192, 8.116, 23.259], [3.393, 5.274, 20.024], [0.087, 1.771, 16.069], [6.938, 0.278, 22.155], [4.959, 7.811, 17.708], [6.936, 1.718, 23.683], [6.83, 5.202, 20.02], [10.44, 9.412, 23.621], [1.688, 6.642, 21.866], [8.576, 5.643, 18.316], [8.761, 3.977, 19.543], [1.686, 1.393, 21.862], [9.091, 8.155, 17.504], [8.684, 2.865, 23.259], [1.633, 9.11, 19.527], [3.475, 0.014, 20.023], [4.551, 6.704, 14.885], [6.763, 1.098, 18.122], [7.073, 5.989, 13.765], [1.684, 2.864, 23.256], [6.943, 9.412, 23.631], [7.512, 1.745, 16.395], [6.918, 9.631, 16.888], [3.439, 6.972, 23.678], [3.442, 2.737, 19.901], [1.727, 7.738, 17.957], [5.241, 3.792, 19.543], [0.048, 1.389, 18.353], [3.351, 6.512, 18.405], [10.436, 1.717, 23.679], [3.438, 5.529, 22.153], [8.689, 6.643, 21.867], [3.354, 1.35, 18.434], [1.689, 3.897, 19.584], [8.687, 1.395, 21.866], [0.016, 6.494, 18.158], [1.693, 0.064, 18.118], [3.442, 9.414, 23.63], [10.441, 6.97, 23.682], [7.12, 2.724, 19.407], [8.742, 9.238, 19.489], [5.195, 9.363, 21.673], [5.188, 1.391, 21.869], [6.952, 8.006, 19.494], [8.691, 8.116, 23.256], [6.937, 5.528, 22.156], [0.015, 5.284, 19.931], [10.352, 7.968, 19.663], [3.437, 0.279, 22.152], [6.927, 4.16, 23.633], [1.694, 9.364, 21.669], [8.762, 0.371, 18.269], [5.184, 2.866, 23.258], [5.094, 2.387, 18.016], [10.479, 10.458, 20.02], [5.128, 9.125, 19.549], [8.678, 4.115, 21.675], [6.942, 6.968, 23.684], [1.684, 4.113, 21.672], [6.736, 6.427, 18.286], [10.43, 4.16, 23.629], [3.433, 4.164, 23.63], [4.799, 0.211, 12.291], [3.841, 9.432, 15.023], [1.774, 2.6, 17.97], [3.183, 7.816, 14.198], [8.971, 1.501, 15.18], [6.823, 4.139, 15.576], [3.45, 7.961, 19.828], [3.995, 0.58, 13.947], [7.067, 6.584, 16.203], [1.73, 5.255, 18.015], [6.265, 2.42, 15.192], [10.425, 3.593, 16.306], [6.505, 8.473, 14.747], [5.075, 5.253, 18.107], [9.219, 3.572, 14.681], [0.007, 2.68, 19.952], [8.284, 8.701, 15.849], [9.222, 7.24, 14.746], [4.848, 10.401, 17.891], [10.087, 5.397, 16.249], [5.153, 9.192, 16.338], [1.393, 7.567, 14.573], [8.284, 5.141, 15.047]]}, "structure_after_r2SCAN": {"cell_angstrom": [10.5, 10.5, 29.0], "elements": "O Si O O Si O O O Si O O O Si Si O O Si O O Si Si Si O O O O O O O Si Si O O Si O Si Si O Si O O O O O O O Si O O Si O Si O Si O Si O O O Si O O O Si O O Si Si O O O O O O Hf O O Hf O Hf O Hf O O Hf O O O O O O Hf O O Hf Hf O O Hf O Hf O O O O O O Hf Hf Hf O Hf O Hf Hf O Hf O O O O Hf O O O Hf Hf O O Hf O O O Hf O O Hf O O O Hf O O O O O Ga Ga O O Ga O O Ga Ga O O O O Nb O O O Ga O Nb", "tags": "1110100111100111100000000110110111001101000010001111101001101001000010112221222212112121221121211111221121111122211211221122122112221211122212211111111111111111111111", "positions_angstrom": [[10.045, 8.419, 12.646], [8.85, 8.955, 11.719], [6.002, 6.196, 9.213], [5.727, 4.44, 7.404], [2.889, 8.212, 10.97], [9.86, 3.636, 6.004], [4.069, 10.345, 7.743], [8.003, 7.908, 10.765], [10.38, 2.43, 11.763], [6.801, 3.737, 9.67], [3.033, 7.559, 12.419], [3.89, 1.062, 5.401], [5.192, 7.603, 6.189], [7.881, 1.02, 12.457], [0.988, 3.463, 12.42], [3.236, 5.71, 9.186], [1.678, 6.178, 9.346], [2.062, 2.992, 5.753], [9.553, 6.292, 6.162], [6.739, 4.906, 8.562], [4.602, 10.347, 6.198], [10.162, 10.208, 6.63], [0.714, 2.523, 7.941], [4.682, 3.587, 5.316], [3.867, 2.398, 7.659], [8.903, 10.086, 15.19], [2.435, 1.151, 12.778], [0.279, 1.008, 5.833], [8.701, 2.022, 9.017], [8.572, 8.711, 9.418], [3.622, 2.554, 6.04], [0.854, 5.21, 10.356], [7.261, 1.613, 13.838], [5.858, 6.857, 14.708], [6.201, 0.14, 6.365], [4.479, 6.776, 9.032], [-0.152, 7.241, 13.704], [0.443, 1.669, 10.444], [4.22, 1.172, 8.685], [3.475, 1.361, 10.09], [7.399, 4.626, 5.428], [4.439, 8.884, 5.491], [8.222, 4.952, 7.875], [5.248, 6.187, 5.394], [5.871, 1.381, 8.983], [1.017, 6.368, 7.87], [5.783, 4.693, 5.812], [9.318, 7.638, 8.498], [-0.218, 5.836, 12.86], [0.166, 4.735, 11.73], [2.508, 9.752, 10.991], [3.289, 0.56, 11.508], [9.492, 1.416, 12.678], [8.778, 4.847, 6.329], [7.853, 9.91, 12.556], [7.301, 9.563, 6.868], [8.658, 9.953, 6.089], [9.417, 3.735, 11.338], [1.658, 7.592, 10.109], [10.303, 7.266, 7.254], [7.251, 1.639, 11.159], [10.142, 0.188, 8.184], [4.367, 7.405, 7.559], [7.169, 2.157, 9.618], [7.586, 9.566, 8.471], [0.325, 8.695, 6.6], [10.347, 1.604, 8.952], [0.586, 2.57, 6.325], [4.489, 1.557, 15.21], [6.732, 8.081, 6.466], [9.439, 9.729, 10.401], [4.266, 7.925, 10.142], [8.383, 9.289, 21.588], [4.883, 6.566, 21.787], [1.384, 8.04, 23.172], [6.479, 10.425, 19.846], [3.125, 1.644, 23.596], [10.13, 0.204, 22.066], [4.876, 4.036, 21.59], [10.13, 5.452, 22.073], [9.168, 3.154, 17.759], [4.885, 8.039, 23.177], [3.084, 5.215, 19.934], [-0.173, 1.756, 16.022], [6.631, 0.202, 22.074], [4.678, 7.762, 17.629], [6.629, 1.642, 23.602], [6.518, 5.146, 19.941], [10.133, 9.335, 23.54], [1.381, 6.565, 21.785], [8.275, 5.609, 18.268], [8.451, 3.93, 19.468], [1.38, 1.316, 21.78], [8.789, 8.12, 17.436], [8.377, 2.788, 23.177], [1.332, 9.054, 19.448], [3.174, -0.05, 19.944], [4.284, 6.664, 14.874], [6.467, 1.05, 18.032], [6.793, 5.988, 13.688], [1.378, 2.788, 23.174], [6.636, 9.335, 23.55], [7.268, 1.729, 16.337], [6.642, 9.604, 16.831], [3.133, 6.896, 23.596], [3.141, 2.678, 19.832], [1.419, 7.688, 17.894], [4.939, 3.736, 19.46], [-0.245, 1.342, 18.285], [3.051, 6.457, 18.313], [10.13, 1.641, 23.598], [3.131, 5.452, 22.071], [8.382, 6.566, 21.786], [3.058, 1.299, 18.365], [1.388, 3.842, 19.503], [8.38, 1.319, 21.784], [-0.289, 6.446, 18.093], [1.392, 0.015, 18.051], [3.135, 9.338, 23.548], [10.134, 6.893, 23.601], [6.824, 2.679, 19.32], [8.436, 9.188, 19.406], [4.888, 9.286, 21.591], [4.881, 1.315, 21.788], [6.655, 7.949, 19.415], [8.384, 8.039, 23.174], [6.63, 5.451, 22.075], [-0.279, 5.228, 19.855], [10.043, 7.917, 19.593], [3.13, 0.202, 22.07], [6.621, 4.084, 23.551], [1.387, 9.287, 21.587], [8.468, 0.346, 18.222], [4.877, 2.79, 23.176], [4.795, 2.339, 17.947], [10.184, 10.398, 19.943], [4.83, 9.069, 19.471], [8.372, 4.038, 21.593], [6.635, 6.892, 23.602], [1.378, 4.037, 21.591], [6.439, 6.376, 18.206], [10.123, 4.084, 23.547], [3.126, 4.087, 23.548], [4.675, 0.203, 12.313], [3.557, 9.399, 14.996], [1.488, 2.552, 17.903], [2.934, 7.778, 14.178], [8.732, 1.466, 15.134], [6.576, 4.115, 15.457], [3.159, 7.895, 19.738], [3.775, 0.521, 13.92], [6.811, 6.554, 16.122], [1.426, 5.201, 17.922], [6.046, 2.381, 15.1], [10.134, 3.58, 16.241], [6.219, 8.453, 14.697], [4.779, 5.199, 18.028], [8.984, 3.555, 14.597], [-0.295, 2.62, 19.881], [8.006, 8.663, 15.775], [8.965, 7.227, 14.657], [4.547, 10.348, 17.819], [9.767, 5.381, 16.185], [4.886, 9.161, 16.28], [1.176, 7.43, 14.57], [8.03, 5.123, 14.932]]}, "run_times": ["melt and quench of 2 cells with the learned potential PET-MAD, 64 runs (166 atoms): 2,062 to 4,913 s each on 4 vCPUs (AMD EPYC, Intel Xeon).", "r²SCAN relaxation, 128 runs (166 atoms): 105 to 1,262 s each on 16 vCPUs (AMD EPYC, Intel Xeon).", "HSE06 single point, 4 runs (166 atoms): 441 to 734 s each on 16 vCPUs (AMD EPYC)."]}